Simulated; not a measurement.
{"formula": "Zn6Ga12Sn", "space_group": "R-3m", "property": "Bader charges", "method": {"name": "r²SCAN, with Bader's analysis of the density", "program": "our DFT code", "known_error": "In our tests on over 100 crystals, our DFT code's and VASP's mean charges of an element differed by 0.01 e in the median, and by about 0.3 e at most, in perchlorates, where our DFT code's match a calculation with all the electrons."}, "notes": ["A Bader charge is not an oxidation state: in a salt it's usually smaller, and in an alloy it also counts how the atoms share the space.", "Our own script averages the atoms' charges, and gives any maximum of the density on a bond between two like atoms of a non-metal or metalloid to those atoms.", "Electrons between the atoms, as in an electride, count as an atom's unless the density has a maximum there.", "The values leave out spin–orbit coupling.", "The remaining notes are on the crystal's structure and ground state.", "r²SCAN puts grey tin, the reference for Sn, about 0.1 eV per atom too far below white tin, the metal (against the real difference in Mehl et al., arXiv:2010.07168). So a metal's formation energy can be about 0.1 eV too high for each Sn atom, as our fit to measured intermetallics also finds, with a wide scatter. That changes its energy above the hull only where elemental Sn is a competing phase."], "values": {"mean_charges_e": {"Zn": 0.05, "Ga": -0.02, "Sn": -0.06}, "mean_basin_volumes_Å3": {"Zn": 15.8, "Ga": 18.5, "Sn": 26.4}}, "structure": {"cell": {"a": 12.301, "c": 7.864}, "sites": [["Zn", "18h", 0.1197, 0.8803, 0.0715], ["Ga", "18f", 0.3812, 0, 0], ["Ga", "18h", 0.095, 0.905, 0.7426], ["Sn", "3b", 0, 0, 0.5]], "relaxed_in": "r²SCAN", "starting_structure": "a calculated one from the Alexandria database"}, "ground_state": {"method": "r²SCAN", "program": "our DFT code", "energy_above_hull_meV_per_atom": 99, "magnetic_order": "none"}, "run_times": {"this_property": ["Our DFT code, r²SCAN single point with Bader charges (19 atoms, 256 k-points): 32 s on 16 vCPUs (Intel Xeon)."]}}